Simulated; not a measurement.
{"formula": "SrFe3Si2", "space_group": "P6_3/mmc", "property": "relaxed structure and formation energy", "method": {"name": "r²SCAN", "program": "dft", "known_error": "On magnetic metals in our tests, it missed measured formation enthalpies by 0.08 eV per atom and volumes by 2% on average. Its competing phases and elements may have used any of our builds. Put on one zero, their energies agreed within 0.13 meV per atom in nine of ten, but about one magnetic run in fifty ended in another state."}, "notes": ["A learned potential took the relaxation's first steps, and DFT finished it. No distortion of lower symmetry was looked for, except any that an order of spins or orbitals brings, so the crystal may be unstable against one.", "The hull is built from a list of measured and predicted phases of these elements, in the same method. Most of those were relaxed by a learned potential and then loosely by DFT, which in a few left the potential's cell as it was.", "In our tests the cohesive energies of 22 transition metals missed by 0.4 eV per atom on average, and a compound carries its elements' errors in proportion.", "The states at the Fermi level are averaged over about 0.1 eV.", "A label such as Fe1 counts that element's sites, in the structure's order.", "Our list of phases has no other structure of this formula, so none was compared.", "r²SCAN puts the magnetic metals Cr, Fe and Co too low in energy beside many of their compounds, so one that has been made can seem unstable, most of all where that element is among its competing phases. In our tests, the formation energies of CoSb, Co₂P, Zr₂Co, HfCo₂, FeGe, FeSi and Cr₃Si lay about 0.1 to 0.2 eV per atom above measured ones, but those of Pt's alloys with Cr or Fe (CrPt₃, FePt, FePt₃ and Fe₃Pt) lay about as far below.", "r²SCAN can give a metal moments that are too large, or that the real one lacks, and can choose the wrong order."], "caution": "Some of these results are doubtful; see the notes after them.", "structure": {"cell": {"a": 3.996, "c": 14.609}, "sites": [["Sr", "2b", 0, 0, 0.25], ["Fe", "2a", 0, 0, 0], ["Fe", "4f", "1/3", "2/3", 0.0653], ["Si", "4f", "1/3", "2/3", 0.5943]], "relaxed_in": "r²SCAN", "before_relaxation": {"source": "a calculated one from the Alexandria database", "space_group": "P6_3/mmc", "cell": {"a": 3.986, "c": 14.473}, "sites": [["Sr", "2b", 0, 0, 0.25], ["Fe", "2a", 0, 0, 0], ["Fe", "4f", "1/3", "2/3", 0.0627], ["Si", "4f", "1/3", "2/3", 0.5969]]}}, "values": {"formation_energy_eV_per_atom": -0.305, "energy_above_hull_meV_per_atom": 22, "cohesive_energy_eV_per_atom": 4.49, "band_gap_eV": 0.0, "states_at_fermi_level_per_eV_per_atom": 0.46, "unenhanced_sommerfeld_coefficient_mJ_per_K2_per_mol_of_atoms": 1.09, "density_g_per_cm3": 5.12, "volume_Å3_per_atom": 16.83, "magnetic_order": "ferromagnetic", "kind_of_order_is_decided_in_this_method": false, "net_moment_μB_per_formula_unit": 6.18, "dimensions_of_bonding": 3, "is_polar": false, "nearest_neighbours_Å": {"Fe–Si": 2.33, "Fe–Fe": 2.5, "Sr–Si": 3.24}, "neighbours": {"Sr": "6 Si at 3.24 Å, 8 Fe (6 at 3.55 and 2 at 3.65 Å) and 6 Sr at 4.00 Å", "Fe1": "6 Fe at 2.50 Å and 6 Si at 2.69 Å", "Fe2": "4 Si (1 at 2.33 and 3 at 2.35 Å), 3 Fe at 2.50 Å and 3 Sr at 3.55 Å [3 more Fe at 2.99 Å]", "Si": "7 Fe (1 at 2.33, 3 at 2.35 and 3 at 2.69 Å) and 3 Sr at 3.24 Å"}, "shortest_distances_of_other_pairs_Å": {"Si–Si": 3.59}, "lowest_mixture_of_other_formulas": [{"formula": "Fe3Si", "space_group": "Pm-3n", "share_of_atoms": 0.667, "formation_energy_eV_per_atom": -0.217, "structure_is_from": "our own calculations"}, {"formula": "SrSi", "space_group": "Cmcm", "share_of_atoms": 0.333, "formation_energy_eV_per_atom": -0.547, "structure_is_from": "the Materials Project"}], "energy_above_that_mixture_meV_per_atom": 22}, "notes_on_the_results": {"notes": ["The formation energy is relative to fcc Sr (ferromagnetic in r²SCAN, unlike the real metal; the moments lower that metal by about 8 meV per Sr atom), ferromagnetic bcc Fe and diamond Si.", "The Fe₃Si in the mixture lies 15 meV per atom below a measured form, which is in space group Fm-3m (COD 9015475).", "The relaxed crystal is itself among the listed phases, one from Alexandria.", "The magnetic order is undecided, since the lowest states are too close to rank with confidence."]}, "run_times": {"relaxation_and_ground_state": ["The learned potential PET-OMat, first guess at the structure, which DFT may not use (12 atoms): 9 s on 4 vCPUs (AMD EPYC).", "r²SCAN single point, 10 runs (12 atoms): from 7 s (300 k-points, light settings) to 28 s (300 k-points, spin-polarised, light settings) on 4 vCPUs (AMD EPYC), summing to 3.2 min.", "r²SCAN single point, 21 runs (spin-polarised): from 8 s (12 atoms, 300 k-points, light settings) to 45 s (48 atoms, 108 k-points, light settings) on 16 vCPUs (AMD EPYC), summing to 5.4 min.", "r²SCAN relaxation, 4 runs (spin-polarised): from 16 s (12 atoms, 300 k-points, 5 steps) to 33 s (24 atoms, 96 k-points, 6 steps) on 16 vCPUs (AMD EPYC), summing to 91 s.", "r²SCAN single point with band energies (12 atoms, 588 k-points, bands at 123 k-points, spin-polarised): 23 s on 16 vCPUs (AMD EPYC).", "Together these used 2.2 vCPU-hours."]}}